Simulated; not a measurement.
{"formula": "AgIn4", "space_group": "I4/m", "property": "relaxed structure and formation energy", "method": {"name": "r²SCAN", "program": "dft", "known_error": "On alloys and other crystals with few anions or none in our tests, it missed measured formation enthalpies by 0.05 eV per atom and volumes by 1.5% on average. Its competing phases and elements may have used any of our builds. Put on one zero, their energies agreed within 0.13 meV per atom in nine of ten, but about one magnetic run in fifty ended in another state."}, "notes": ["A learned potential took the relaxation's first steps, and DFT finished it. No distortion of lower symmetry was looked for, except any that an order of spins or orbitals brings, so the crystal may be unstable against one.", "The hull is built from a list of measured and predicted phases of these elements, in the same method. Most of those were relaxed by a learned potential and then loosely by DFT, which in a few left the potential's cell as it was.", "In our tests the cohesive energies of 22 transition metals missed by 0.4 eV per atom on average, and a compound carries its elements' errors in proportion.", "The states at the Fermi level are averaged over about 0.1 eV.", "The formation energy is relative to fcc Ag and tetragonal In.", "Our list of phases has no other structure of this formula, so none was compared."], "values": {"formation_energy_eV_per_atom": 0.04, "energy_above_hull_meV_per_atom": 80, "cohesive_energy_eV_per_atom": 2.45, "band_gap_eV": 0.0, "states_at_fermi_level_per_eV_per_atom": 0.42, "unenhanced_sommerfeld_coefficient_mJ_per_K2_per_mol_of_atoms": 1.0, "density_g_per_cm3": 7.9, "volume_Å3_per_atom": 23.84, "magnetic_order": "none", "dimensions_of_bonding": 3, "is_polar": false, "nearest_neighbours_Å": {"In–In": 3.15, "Ag–In": 3.21}, "neighbours": {"Ag": "12 In (8 at 3.21 and 4 at 3.22 Å) [cuboctahedron]", "In": "9 In at 3.15 to 3.34 Å and 3 Ag (2 at 3.21 and 1 at 3.22 Å) [cuboctahedron]"}, "lowest_mixture_of_other_formulas": [{"formula": "AgIn2", "space_group": "Fm-3m", "share_of_atoms": 0.6, "formation_energy_eV_per_atom": -0.066, "structure_is_by_analogy": true}, {"formula": "In", "share_of_atoms": 0.4}], "energy_above_that_mixture_meV_per_atom": 80}, "structure": {"cell": {"a": 7.251, "c": 4.535}, "sites": [["Ag", "2a", 0, 0, 0], ["In", "8h", 0.2046, 0.3942, 0]], "relaxed_in": "r²SCAN", "before_relaxation": {"source": "a calculated one from the Alexandria database", "space_group": "I4/m", "cell": {"a": 7.211, "c": 4.748}, "sites": [["Ag", "2a", 0, 0, 0], ["In", "8h", 0.2001, 0.3887, 0]]}}, "notes_on_the_results": {"notes": ["The AgIn₂ in the mixture lies 19 meV per atom below a measured form, which is in space group I4/mcm (COD 1509415).", "No moments survive from a start with parallel spins."]}, "run_times": {"relaxation_and_ground_state": ["The learned potential PET-MAD, first guess at the structure, which DFT may not use (5 atoms): 10 s on 4 vCPUs (Intel Xeon).", "r²SCAN single point, 4 runs (5 atoms): from 5 s (256 k-points, light settings) to 10 s (768 k-points) on 4 vCPUs (AMD EPYC), summing to 29 s.", "r²SCAN relaxation (5 atoms, 320 k-points, 8 steps): 17 s on 4 vCPUs (AMD EPYC).", "r²SCAN single point with band energies (5 atoms, 360 k-points, bands at 282 k-points): 18 s on 4 vCPUs (AMD EPYC).", "Together these used 4.9 vCPU-minutes."]}}